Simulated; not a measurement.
{"formula": "BaYCuSe3", "space_group": "P2_1/m", "property": "band gap", "method": {"name": "HSE06, without phonons or spin–orbit coupling, but for the values that name the coupling", "program": "dft", "known_error": "In our tests on 80 compounds of Cu or Ag, HSE06 missed the measured gap by 0.35 eV on average, and was usually too narrow."}, "values": {"band_gap_eV": 1.48, "gap_type": "direct", "valence_top_at": "Γ", "conduction_bottom_at": "Γ", "least_direct_gap_eV": 1.48, "band_gap_with_spin_orbit_eV": 1.47}, "structure": {"cell": {"a": 8.764, "b": 4.134, "c": 9.176, "beta": 105.57}, "sites": [["Ba", "2e", 0.1947, 0.25, 0.2455], ["Y", "2e", 0.6755, 0.25, 0.1606], ["Cu", "2e", 0.0796, 0.25, 0.5884], ["Se", "2e", 0.1081, 0.25, 0.8641], ["Se", "2e", 0.5503, 0.25, 0.8346], ["Se", "2e", 0.7874, 0.25, 0.4765]], "relaxed_in": "r²SCAN+rVV10", "starting_structure": "a calculated one from the Open Quantum Materials Database"}, "ground_state": {"method": "r²SCAN+rVV10", "program": "dft", "energy_above_hull_meV_per_atom": 36, "band_gap_eV": 0.83, "magnetic_order": "none"}, "notes_on_the_results": {"notes": ["The gap with spin–orbit coupling is HSE06's, less the 0.01 eV that the coupling takes from the gap in r²SCAN on this structure.", "The remaining notes are on the crystal's structure and ground state.", "The crystal lies 36 meV per atom above another structure of this formula, one from the Materials Project in space group Cmcm."]}, "run_times": {"this_property": ["HSE06 single point with band energies (12 atoms, 48 k-points, bands at 2 k-points): 53 s on 16 vCPUs (Intel Xeon).", "r²SCAN single point, 2 runs (12 atoms): 8 s (36 k-points) and 18 s (120 k-points) on 4 vCPUs (AMD EPYC).", "r²SCAN single point with band energies (12 atoms, 72 k-points, bands at 140 k-points): 24 s on 16 vCPUs (Intel Xeon).", "r²SCAN single point with band energies (12 atoms, 72 k-points, bands at 10 k-points): 10 s on 4 vCPUs (AMD EPYC).", "r²SCAN+SOC single point with band energies (12 atoms, 48 k-points, with a search for the band edges over many further k-points): 15 s on 16 vCPUs (AMD EPYC).", "Together these used 27 vCPU-minutes.", "Of these, the runs added for a study of the band edges with spin–orbit coupling (methods run: r²SCAN, r²SCAN+SOC) used 13 vCPU-minutes.", "A calculation may also rest on runs that weren't added for it."]}}